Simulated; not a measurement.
{"formula": "YCo5Si3", "space_group": "P6_3/m", "property": "pair of antisites", "of": {"defect": "Co and Si on each other's sites", "ends_as": "another defect, in which an exchanged atom lies far from the site that it was given", "charge": 0}, "method": {"name": "r²SCAN supercell, relaxed in a fixed cell", "program": "dft", "known_error": "It wasn't checked against measurement; in our tests larger cells changed it by up to 0.52 eV, and may change it by more where the two atoms aren't neighbours or leave their sites."}, "notes": ["Two nearby atoms of unlike elements, from among Co, Si and Y, were exchanged in a ferromagnetic supercell of 162 atoms that repeats every 11.1 Å, and all atoms were relaxed in the fixed cell.", "An element's sites are numbered in the order in which the structure lists them.", "The remaining notes are on the crystal's structure and ground state.", "r²SCAN puts the magnetic metals Cr, Fe and Co too low in energy beside many of their compounds, so one that has been made can seem unstable, most of all where that element is among its competing phases.", "r²SCAN can give a metal moments that are too large, or that the real one lacks, and can choose the wrong order."], "caution": "The crystal's structure or ground state is in some doubt; see the notes after the results.", "structure": {"cell": {"a": 14.567, "c": 3.684}, "sites": [["Y", "6h", 0.1012, 0.3936, 0.25], ["Co", "6h", 0.0302, 0.1247, 0.25], ["Co", "6h", 0.048, 0.7806, 0.25], ["Co", "6h", 0.2253, 0.6523, 0.25], ["Co", "6h", 0.4134, 0.1467, 0.25], ["Co", "6h", 0.5336, 0.0744, 0.25], ["Si", "6h", 0.063, 0.63, 0.25], ["Si", "6h", 0.2465, 0.1275, 0.25], ["Si", "6h", 0.5574, 0.3178, 0.25]], "relaxed_in": "r²SCAN", "starting_structure": "a calculated one from the Materials Project"}, "values": {"energy_to_exchange_two_nearby_atoms_eV": 0.76}, "ground_state": {"method": "r²SCAN", "program": "dft", "energy_above_hull_meV_per_atom": 40, "magnetic_order": "ferromagnetic", "kind_of_order_is_decided_in_this_method": false}, "notes_on_the_results": {"notes": ["The cheapest pair that stays exchanged is Co1–Si2 (2.26 Å), whose exchange takes 0.76 eV.", "The exchanged Si ends 1.3 Å from the site that it was given, so the energy is that of what the swap turns into, and not of a plain pair of antisites. The distances that shorten by 0.4 Å or more, to under 3.6 Å, are 2 Co–Si from 2.84 to 2.23 Å, 2 Co–Y from 3.52 to 3.10 Å, 2 Co–Si from 3.77 to 2.57 Å and 1 Si–Si from 4.71 to 3.45 Å. One Si atom moves by 1.3 Å.", "The exchanged atoms' moments: Co +2.0 μB, against +1.5 on its own site. Each is counted in a sphere whose size follows the atom's shortest bond, so part of a change can come from that. It changes the crystal's net moment by −0.96 μB.", "A learned potential (PET-OMat) gave DFT its first guesses, and found no other low minimum by pushing the atoms around this pair, leaving aside any in which it goes back. Also relaxed: Co1–Si3 (6.08 Å), at the same energy; Co1–Si3 (5.76 Å), 0.01 eV higher; Co1–Si2 (2.43 Å), 0.12 eV higher; Co1–Si1 (4.74 Å), 0.65 eV higher; Co1–Si1 (4.78 Å), 0.69 eV higher; Si3–Y (5.35 Å) from a pushed guess, 5.31 eV higher; Si3–Y (5.35 Å) from its first guess, 5.34 eV higher. Part of that comparison is only on the relaxation's coarser k-points. Co5–Y (3.00 Å) and Si3–Y (2.89 Å) don't count, since on relaxing one of the two atoms goes back to its own site. Further pairs were relaxed only with that potential, which puts Co5–Si3 (2.29 Å), Co4–Si3 (2.32 Å), Co2–Si2 (2.26 Å) and 26 more higher, though it can misrank them.", "The remaining notes are on the crystal's structure and ground state.", "The magnetic order is undecided, since the lowest states are too close to rank with confidence."]}, "run_times": {"this_property": ["Choice of a supercell, 2 runs: 2 s each on 16 vCPUs.", "The learned potential PET-OMat, relaxations of a supercell with an antisite pair, 2 runs (162 atoms): 2.0 min (3 defect positions) and 2.0 min (35 defect positions) on 16 vCPUs.", "r²SCAN relaxation in a fixed cell, 13 runs (162 atoms, 12 k-points, spin-polarised): from 14 min (4 steps) to 3.2 h (36 steps) on 16 vCPUs (Intel Xeon), summing to 11 h.", "r²SCAN single point, 9 runs (spin-polarised): from 41 s (54 atoms, 36 k-points) to 24 min (162 atoms, 12 k-points) on 16 vCPUs (Intel Xeon), summing to 2.4 h.", "r²SCAN single point, 4 runs (162 atoms, 96 k-points, spin-polarised): 27 to 38 min each on 32 vCPUs (Intel Xeon), summing to 2.2 h.", "r²SCAN single point, out of memory, 2 runs (162 atoms, 96 k-points, spin-polarised): 50 to 81 s each on 16 vCPUs (Intel Xeon).", "Together these used 279 vCPU-hours.", "Its runs, timed or not, include those on the perfect crystal."]}}